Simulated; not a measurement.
{"formula": "HfRh4Zn2Al", "space_group": "P4/mmm", "property": "electric field gradients and quadrupole couplings", "method": {"name": "r²SCAN", "program": "dft", "known_error": "In our tests on 74 crystals, 83 quadrupole couplings of various elements lay typically 10% from the measured ones, and within 25% four times in five, though small ones can be far off."}, "notes": ["The gradients are for atoms at rest. Vzz is the tensor's principal value of largest size. A coupling is the size of eQVzz/h, for the isotope's tabulated quadrupole moment Q (Stone, IAEA, INDC(NDS)-0833, 2021). A site's number counts its element's sites in the structure's order.", "Spin–orbit coupling is left out, which can move the gradients at and beside Hf. In our tests it moved some heavy elements' by next to nothing, and Bi's in Bi₂Se₃ by over half."], "caution": "Some of these results are doubtful; see the notes after them.", "structure": {"cell": {"a": 4.291, "c": 6.147}, "sites": [["Hf", "1a", 0, 0, 0], ["Rh", "4i", 0, 0.5, 0.2623], ["Zn", "1b", 0, 0, 0.5], ["Zn", "1c", 0.5, 0.5, 0], ["Al", "1d", 0.5, 0.5, 0.5]], "relaxed_in": "r²SCAN", "starting_structure": "a calculated one from the Open Quantum Materials Database"}, "values": {"sites": {"Hf": {"Vzz_1e21_V_per_m2": 0.95, "asymmetry": 0.0, "isotope": "177Hf", "quadrupole_coupling_size_MHz": 77.3, "highest_NQR_line_MHz": 16.6}, "Rh": {"Vzz_1e21_V_per_m2": -2.31, "asymmetry": 0.21}, "Zn1": {"Vzz_1e21_V_per_m2": -0.75, "asymmetry": 0.0, "isotope": "67Zn", "quadrupole_coupling_size_MHz": 2.21, "highest_NQR_line_MHz": 0.663}, "Zn2": {"Vzz_1e21_V_per_m2": 0.96, "asymmetry": 0.0, "isotope": "67Zn", "quadrupole_coupling_size_MHz": 2.85, "highest_NQR_line_MHz": 0.854}, "Al": {"Vzz_1e21_V_per_m2": 0.11, "asymmetry": 0.0, "Vzz_axis": "along c", "isotope": "27Al", "quadrupole_coupling_size_MHz": 0.399, "highest_NQR_line_MHz": 0.12}}}, "ground_state": {"method": "r²SCAN", "program": "dft", "energy_above_hull_meV_per_atom": 0, "magnetic_order": "none"}, "notes_on_the_results": {"notes": ["By Löwdin's projections, Al's p orbital along the axis of Vzz holds 0.83 electrons, and the two across it 0.84 each on average. These counts move charge from anions to cations, so they compare only between sites with like neighbours, and to about 0.03 electron. In our tests an imbalance of under 0.2 electron followed the gradient poorly.", "At Hf, Rh, Zn1 and Zn2, a coarser mesh of k-points may change the gradient by up to a quarter, or by 0.04 × 10²¹ V/m² where it is small."]}, "run_times": {"this_property": ["r²SCAN single point with electric field gradients (8 atoms, 3,528 k-points): 15 s on 16 vCPUs (AMD EPYC).", "r²SCAN single point with electric field gradients (8 atoms, 1,694 k-points): 23 s on 4 vCPUs (AMD EPYC).", "r²SCAN single point (8 atoms, 768 k-points): 18 s on 4 vCPUs (AMD EPYC).", "Together these used 6.7 vCPU-minutes."]}}